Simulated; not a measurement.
{"series": "H in the O vacancy → the vacancy + H on a nearby anion, in a cell of charge +1, at the vacancy that O135 leaves in a stack of amorphous Al₂O₃ on amorphous InGa₃Zn₂O₈, and in stacks made from the same glass, by the channel's share of In among In and Ga", "what_changes": "the channel's share of In among In and Ga, and with it the glass's own bonds and built-in field, as it rearranged when its cations were replaced. So a change between members is partly an accident of this small cell, and needn't have the sign of the mean over a film", "about": "These values are gathered from the members' own records, and the series may have further members that aren't given here. A pair of members is compared in the methods that have both. The methods disagree on it if two put it in opposite orders, each by more than any stated margin, and it's otherwise too close to tell if one is within that margin. Signs are counted likewise. A percentage is null where the mean size is within the margin. Agreement between methods doesn't show that they're right.", "quantities": [{"quantity": "the barrier from the start, in eV", "methods_and_checks": ["Plane-wave PAW DFT, with waves that fade out about a cutoff of 510 eV and end at 561, the one k-point (¼, ¼, ¼) and 0.01 eV of Gaussian smearing. A learned potential proposed each route, and r²SCAN and HSE06 each relaxed its ends and its elastic band, unless a member's note says otherwise. The other hybrids are single points on HSE06's path, and the other functionals on r²SCAN's. Each member has its own lowest route, so the partner atoms can differ, as well as what the series changes. A route has a start and an end. Each is this route's own local minimum, with the reactants or the products side by side, and their lowest form can lie well under it. Against 10 measured activation energies of H₂'s reaction with dangling bonds and of the H's loss, with zero-point terms, HSE06 was 0.35 eV off on average (16% of their size). That missed our marks, but beat predicting no change between like cases. The others' mean misses were: HISS 0.36 eV (17%), r²SCAN 0.39 eV (18%). At the Si and Ge of a channel, its barriers counted from H₂ in the gas were on average 0.33 eV too low (21%), and its energies to free an H atom 0.48 eV too high (18%). Some of the measured barriers count from H₂ dissolved in the oxide, which could move that first error by 0.1 eV (6%) either way. Those are all in Si, SiGe, SiC or SiO₂, and no other material's, passivant's or step's energy was checked."], "members": [{"member": "25%: a vacancy of O, with amorphous InGa₃Zn₂O₈", "note": "The two paths differ in whether In27–O252 changes, so some of the functionals' spread may come from that.", "HSE06": 1.92, "HISS": 2.19, "r²SCAN": 1.87}, {"member": "50%: a vacancy of O, with amorphous InGaZnO₄", "note": "In HSE06 and r²SCAN an atom over 5 Å away moves by over 0.4 Å between the ends, so the energies may include a change in the stack itself. The two paths differ in whether O73–Al181 changes, so some of the functionals' spread may come from that.", "HSE06": 1.83, "HISS": 2.09, "r²SCAN": 1.86}, {"member": "75%: a vacancy of O, with amorphous In₃GaZn₂O₈", "note": "In r²SCAN another route's end, with the products placed otherwise, lies 0.21 eV under this one's, so the barrier from there is that much higher.", "HSE06": 1.57, "HISS": 1.85, "r²SCAN": 1.51}], "agreement": {"margin": 0.05, "all methods": {"on_each_member's_sign": {"agree": 3, "disagree": 0}, "on_each_pair's_order": {"agree": 2, "disagree": 0, "too_close_to_tell": 1}}, "HISS against HSE06": {"on_each_member's_sign": {"agree": 3, "disagree": 0}, "on_each_pair's_order": {"agree": 3, "disagree": 0}, "mean_difference": 0.27, "mean_absolute_difference_as_percent_of_the_mean_size": 15.2, "mean_absolute_difference_in_changes_between_members_as_percent_of_their_mean_size": 5.7}, "r²SCAN against HSE06": {"on_each_member's_sign": {"agree": 3, "disagree": 0}, "on_each_pair's_order": {"agree": 2, "disagree": 0, "too_close_to_tell": 1}, "mean_difference": -0.0267, "mean_absolute_difference_as_percent_of_the_mean_size": 2.6, "mean_absolute_difference_in_changes_between_members_as_percent_of_their_mean_size": 25.7}}}, {"quantity": "the reverse barrier, in eV", "methods_and_checks": ["Plane-wave PAW DFT, with waves that fade out about a cutoff of 510 eV and end at 561, the one k-point (¼, ¼, ¼) and 0.01 eV of Gaussian smearing. A learned potential proposed each route, and r²SCAN and HSE06 each relaxed its ends and its elastic band, unless a member's note says otherwise. The other hybrids are single points on HSE06's path, and the other functionals on r²SCAN's. Each member has its own lowest route, so the partner atoms can differ, as well as what the series changes. A route has a start and an end. Each is this route's own local minimum, with the reactants or the products side by side, and their lowest form can lie well under it. Against 10 measured activation energies of H₂'s reaction with dangling bonds and of the H's loss, with zero-point terms, HSE06 was 0.35 eV off on average (16% of their size). That missed our marks, but beat predicting no change between like cases. The others' mean misses were: HISS 0.36 eV (17%), r²SCAN 0.39 eV (18%). At the Si and Ge of a channel, its barriers counted from H₂ in the gas were on average 0.33 eV too low (21%), and its energies to free an H atom 0.48 eV too high (18%). Some of the measured barriers count from H₂ dissolved in the oxide, which could move that first error by 0.1 eV (6%) either way. Those are all in Si, SiGe, SiC or SiO₂, and no other material's, passivant's or step's energy was checked."], "members": [{"member": "25%: a vacancy of O, with amorphous InGa₃Zn₂O₈", "note": "The two paths differ in whether In27–O252 changes, so some of the functionals' spread may come from that.", "HSE06": 0.95, "HISS": 1.06, "r²SCAN": 0.83}, {"member": "50%: a vacancy of O, with amorphous InGaZnO₄", "note": "In HSE06 and r²SCAN an atom over 5 Å away moves by over 0.4 Å between the ends, so the energies may include a change in the stack itself. The two paths differ in whether O73–Al181 changes, so some of the functionals' spread may come from that.", "HSE06": 0.95, "HISS": 1.06, "r²SCAN": 0.81}, {"member": "75%: a vacancy of O, with amorphous In₃GaZn₂O₈", "note": "In r²SCAN another route's end, with the products placed otherwise, lies 0.21 eV under this one's, so the barrier from there is that much higher.", "HSE06": 0.74, "HISS": 0.87, "r²SCAN": 0.51}], "agreement": {"margin": 0.05, "all methods": {"on_each_member's_sign": {"agree": 3, "disagree": 0}, "on_each_pair's_order": {"agree": 2, "disagree": 0, "too_close_to_tell": 1}}, "HISS against HSE06": {"on_each_member's_sign": {"agree": 3, "disagree": 0}, "on_each_pair's_order": {"agree": 2, "disagree": 0, "too_close_to_tell": 1}, "mean_difference": 0.117, "mean_absolute_difference_as_percent_of_the_mean_size": 13.3, "mean_absolute_difference_in_changes_between_members_as_percent_of_their_mean_size": 9.5}, "r²SCAN against HSE06": {"on_each_member's_sign": {"agree": 3, "disagree": 0}, "on_each_pair's_order": {"agree": 2, "disagree": 0, "too_close_to_tell": 1}, "mean_difference": -0.163, "mean_absolute_difference_as_percent_of_the_mean_size": 18.6, "mean_absolute_difference_in_changes_between_members_as_percent_of_their_mean_size": 52.4}}}, {"quantity": "the reaction energy, in eV", "methods_and_checks": ["Plane-wave PAW DFT, with waves that fade out about a cutoff of 510 eV and end at 561, the one k-point (¼, ¼, ¼) and 0.01 eV of Gaussian smearing. A learned potential proposed each route, and r²SCAN and HSE06 each relaxed its ends and its elastic band, unless a member's note says otherwise. The other hybrids are single points on HSE06's path, and the other functionals on r²SCAN's. Each member has its own lowest route, so the partner atoms can differ, as well as what the series changes. A route has a start and an end. Each is this route's own local minimum, with the reactants or the products side by side, and their lowest form can lie well under it. Against 10 measured activation energies of H₂'s reaction with dangling bonds and of the H's loss, with zero-point terms, HSE06 was 0.35 eV off on average (16% of their size). That missed our marks, but beat predicting no change between like cases. The others' mean misses were: HISS 0.36 eV (17%), r²SCAN 0.39 eV (18%). At the Si and Ge of a channel, its barriers counted from H₂ in the gas were on average 0.33 eV too low (21%), and its energies to free an H atom 0.48 eV too high (18%). Some of the measured barriers count from H₂ dissolved in the oxide, which could move that first error by 0.1 eV (6%) either way. Those are all in Si, SiGe, SiC or SiO₂, and no other material's, passivant's or step's energy was checked."], "members": [{"member": "25%: a vacancy of O, with amorphous InGa₃Zn₂O₈", "note": "The two paths differ in whether In27–O252 changes, so some of the functionals' spread may come from that.", "HSE06": 0.97, "HISS": 1.13, "r²SCAN": 1.04}, {"member": "50%: a vacancy of O, with amorphous InGaZnO₄", "note": "In HSE06 and r²SCAN an atom over 5 Å away moves by over 0.4 Å between the ends, so the energies may include a change in the stack itself. The two paths differ in whether O73–Al181 changes, so some of the functionals' spread may come from that.", "HSE06": 0.88, "HISS": 1.03, "r²SCAN": 1.05}, {"member": "75%: a vacancy of O, with amorphous In₃GaZn₂O₈", "note": "In r²SCAN another route's end, with the products placed otherwise, lies 0.21 eV under this one's, so the barrier from there is that much higher.", "HSE06": 0.83, "HISS": 0.98, "r²SCAN": 1.0}], "agreement": {"margin": 0.05, "all methods": {"on_each_member's_sign": {"agree": 3, "disagree": 0}, "on_each_pair's_order": {"agree": 0, "disagree": 0, "too_close_to_tell": 3}}, "HISS against HSE06": {"on_each_member's_sign": {"agree": 3, "disagree": 0}, "on_each_pair's_order": {"agree": 2, "disagree": 0, "too_close_to_tell": 1}, "mean_difference": 0.153, "mean_absolute_difference_as_percent_of_the_mean_size": 17.2, "mean_absolute_difference_in_changes_between_members_as_percent_of_their_mean_size": 7.1}, "r²SCAN against HSE06": {"on_each_member's_sign": {"agree": 3, "disagree": 0}, "on_each_pair's_order": {"agree": 0, "disagree": 0, "too_close_to_tell": 3}, "mean_difference": 0.137, "mean_absolute_difference_as_percent_of_the_mean_size": 15.3, "mean_absolute_difference_in_changes_between_members_as_percent_of_their_mean_size": 71.4}}}]}